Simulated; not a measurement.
{"formula": "BiSI", "space_group": "Pnma", "property": "the gap and the moments in a hybrid functional", "method": {"name": "a hybrid functional, starting from the crystal as relaxed in r²SCAN+rVV10", "program": "dft", "settings": {"hybrid": "PBE0"}, "run_in": "PBE0", "as_run": ["The DFT code calculated the crystal as relaxed in r²SCAN+rVV10, with no atom moved, in PBE0, which has 25% exact exchange at every range, with the rest of exchange and correlation from PBE."], "in_general": "Bands and any moments are made self-consistent in the hybrid from the ground state's magnetic order, with atoms held and without spin–orbit coupling. The less a crystal screens, the more exact exchange it needs. In our tests against 125 nonmagnetic solids' measured gaps, HSE06 was mostly nearer where PBE0 gave under 5 eV, which averaged 0.5 too wide. PBE0 was nearer above. Beyond 6.5 eV both fell short. The DFT code gives the levels and the moments, and our own scripts find the band edges among them.", "caveats": ["Spin–orbit coupling, which is left out, may narrow this gap. In our tests on 266 insulators with bismuth, pooled over methods from PBE and r²SCAN to hybrids and G₀W₀, it took 0.45 eV off the gap in the median, and up to 1.7."]}, "notes": ["The DFT code calculated the crystal as relaxed in r²SCAN+rVV10, with no atom moved, in PBE0, which has 25% exact exchange at every range, with the rest of exchange and correlation from PBE."], "structure": {"cell": {"a": 8.578, "b": 4.174, "c": 10.357}, "sites": [["Bi", "4c", 0.1298, 0.25, 0.1232], ["S", "4c", 0.3409, 0.25, 0.4521], ["I", "4c", 0.5094, 0.25, 0.8287]], "relaxed_in": "r²SCAN+rVV10", "starting_structure": "a measured one from the Crystallography Open Database"}, "values": {"band_gap_by_PBE0_in_eV": 3.11}, "notes_on_the_results": {"notes": ["Band gap (PBE0): 3.11 eV, indirect, from a point near k = (0, 0, 0.41) to a point near k = (0.25, 0, 0.42). At their nearest, the two edges' k-points lie 0.18 Å⁻¹ apart. The least direct gap is 3.13 eV, at a point near k = (0.21, 0, 0.4). Spin–orbit coupling, which is left out, may narrow this gap. In our tests on 266 insulators with bismuth, pooled over methods from PBE and r²SCAN to hybrids and G₀W₀, it took 0.45 eV off the gap in the median, and up to 1.7. r²SCAN+rVV10's own gap is 2.07 eV, and its least direct gap is 2.09 eV. Here k is in the reciprocal axes of the conventional cell."]}, "run_times": {"this_calculation": ["PBE0 single point with band energies (12 atoms, 32 k-points, bands at 6 k-points): 41 s on 16 vCPUs (AMD EPYC)."]}}